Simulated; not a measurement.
{"formula": "CaBi2Ta2O9", "space_group": "Cmc2_1", "property": "point defect", "of": {"defect": "Ti on Ta's site"}, "method": {"name": "HSE06 supercell at one k-point, with the atoms held where r²SCAN left them after a search in PBEsol, and corrected for its size", "program": "VASP 6.6.1, with our DFT code for the band gap and the permittivities, and pydefect 0.10.1 for the correction", "known_error": "Only two deep acceptors' levels were checked, which were 0.06 and 0.13 eV deeper than measured."}, "notes": ["Charges from +3 to −2 were calculated, in a supercell of 112 atoms whose images lie 11.0 Å apart. There, at one mean-value k-point, away from Γ, VASP relaxed 18 defect structures with PBEsol, and then, with r²SCAN, the best at each charge that the defect held. A relaxation stops, often at its first step in the second functional, once it is predicted to gain under 4 meV more in the first or 8 meV in the second, and that gain is counted. One that runs out of steps may have up to 50 meV left. The size correction (after Kumagai and Oba) uses a static permittivity of 55 to 68 by axis.", "Where Ti has a partly filled d or f shell, its levels are less sure, since its structures and spins come from semilocal functionals, and a hybrid too can misplace such a shell.", "This Ti has no valence electron left to give once the defect's charge is −1, so at +1 the further holes are on the host's atoms. Only the nearest neighbours are listed, so longer bonds may be left out.", "In such a compound of Bi and Ta, HSE06's gap may be too wide as well as too narrow, and the levels' depths err with it.", "The remaining notes are on the crystal's structure and ground state.", "With spin–orbit coupling a gap in r²SCAN is usually too narrow, so it needn't be nearer the real one than the gap without."], "caution": "Some of these results are doubtful; see the notes after them.", "structure": {"cell": {"a": 25.101, "b": 5.435, "c": 5.491}, "sites": [["Ca", "4a", 0, 0.2447, 0], ["Bi", "8b", 0.1989, 0.2213, 0.0418], ["Ta", "8b", 0.0815, 0.2525, 0.4659], ["O", "4a", 0, 0.3274, 0.4297], ["O", "8b", 0.0615, 0.0371, 0.7342], ["O", "8b", 0.0858, 0.4483, 0.1515], ["O", "8b", 0.1543, 0.1722, 0.4522], ["O", "8b", 0.251, 0.484, 0.2635]], "relaxed_in": "r²SCAN", "starting_structure": "a measured one from the Crystallography Open Database"}, "values": {"host_band_gap_eV": 4.25, "stable_charges": [1, -1, -2], "transition_levels": [{"charges": "+1/-1", "above_valence_band_eV": 0.89, "below_conduction_band_eV": 3.36}, {"charges": "-1/-2", "above_valence_band_eV": 3.94, "below_conduction_band_eV": 0.32}]}, "ground_state": {"method": "r²SCAN", "program": "our DFT code", "energy_above_hull_meV_per_atom": 0, "magnetic_order": "none"}, "notes_on_the_results": {"notes": ["VASP then ran HSE06 on five of the defect's structures and on the perfect cell, with the atoms held. Those are the states that were stable in r²SCAN or might become so, with any other spin that lay lowest in PBEsol but that neither of the two could hold, and the hybrid hasn't tested any other charge. The valence-band top is the perfect cell's highest level, moved by r²SCAN's step from its k-point to the true top, and the gap of 4.3 eV is HSE06's by our DFT code. These values leave out spin–orbit coupling, which narrows the ground state's gap by 0.15 eV.", "As the Fermi level rises through the gap, the defect's charge goes from +1 to −1, then −2. (+1/−1) lies 0.89 eV above the valence-band top and 3.36 eV below the conduction-band bottom. It takes more than one electron at once (negative U), and there the charge 0 lies 0.44 eV higher. (−1/−2) lies 3.94 eV above the valence-band top and 0.32 eV below the conduction-band bottom.", "Counting from the valence-band top, the study from r²SCAN's energies, in the same gap, has (+1/−1) at 0.82 eV; (−1/−2) at 4.03 eV.", "At a charge of −1, it has 6 O at 1.80 to 2.19 Å, where Ta had 6 O at 1.88 to 2.10 Å. At a charge of −2, with one unpaired electron and 73% of the atoms' spin on one Ti, it has 6 O at 1.88 to 2.18 Å, where Ta had 6 O at 1.88 to 2.10 Å. At a charge of +1, it has 6 O at 1.85 to 2.03 Å, where Ta had 6 O at 1.88 to 2.10 Å, and lies 0.3 Å off the site, and one O atom has moved 1.4 Å off its site, and two O have formed a bond of 1.49 Å.", "At a charge of −2, HSE06 leaves a force of 1.1 eV/Å, net of any in the perfect cell, on an atom, so that state might gain up to some tenths of an eV by relaxing.", "The remaining notes are on the crystal's structure and ground state.", "Learned potentials relaxed some other structures of this formula and put them higher, and DFT didn't calculate them, so one may still be lower.", "Without spin–orbit coupling, a wide gap in r²SCAN of an oxide of Bi is typically within about 10% of the measured edge of absorption."]}, "run_times": {"this_property": ["Our DFT code, r²SCAN single point (28 atoms, 36 k-points): 22 s on 4 vCPUs (AMD EPYC).", "Our DFT code, HSE06 single point with band energies (28 atoms, 20 k-points, bands at 2 k-points): 2.3 min on 16 vCPUs (AMD EPYC).", "Our DFT code, r²SCAN single point with band energies (28 atoms, 72 k-points, bands at 4 k-points): 21 s on 16 vCPUs (AMD EPYC).", "Our DFT code, r²SCAN DFPT Γ-point phonons, permittivity and Born charges with their ground state (28 atoms, 36 k-points, further k-points of its own for the field's response): 5.5 min on 4 vCPUs (Intel Xeon 6975P-C).", "Our DFT code, r²SCAN DFPT Γ-point phonons with their ground state (28 atoms, 100 k-points): 2.7 min on 16 vCPUs (AMD EPYC).", "pydefect, finite-size charge corrections, 32 runs: 2 to 7 s each on 4 vCPUs, summing to 90 s.", "Its runs, timed or not, include those on the perfect crystal, and the semilocal search for the defect's structures."]}}